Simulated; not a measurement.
{"formula": "La5IrGe2N", "space_group": "Cmc2_1", "property": "relaxed structure and formation energy", "method": {"name": "r²SCAN", "program": "dft", "known_error": "On alloys and other crystals with few anions or none in our tests, it missed measured formation enthalpies by 0.05 eV per atom and volumes by 1.5% on average. Its competing phases and elements may have used any of our builds. Put on one zero, their energies agreed within 0.13 meV per atom in nine of ten, but about one magnetic run in fifty ended in another state."}, "notes": ["A learned potential took the relaxation's first steps, and DFT finished it. No distortion of lower symmetry was looked for, except any that an order of spins or orbitals brings, so the crystal may be unstable against one.", "The values with spin–orbit coupling rest on a further run, with no atom moved and the spins started along c. All the others leave it out.", "The hull is built from a list of measured and predicted phases of these elements, in the same method. Most of those were relaxed by a learned potential and then loosely by DFT, which in a few left the potential's cell as it was.", "In our tests the cohesive energies of 22 transition metals missed by 0.4 eV per atom on average, and a compound carries its elements' errors in proportion.", "The states at the Fermi level are averaged over about 0.1 eV.", "A label such as La1 counts that element's sites, in the structure's order.", "The formation energy is relative to double hcp La, fcc Ir, diamond Ge and N₂ molecules.", "Our list of phases has no other structure of this formula, so none was compared."], "caution": "Some of these results are doubtful; see the notes after them.", "values": {"formation_energy_eV_per_atom": -1.017, "energy_above_hull_meV_per_atom": 26, "cohesive_energy_eV_per_atom": 5.39, "band_gap_eV": 0.0, "states_at_fermi_level_per_eV_per_atom": 0.58, "unenhanced_sommerfeld_coefficient_mJ_per_K2_per_mol_of_atoms": 1.36, "density_g_per_cm3": 7.48, "volume_Å3_per_atom": 25.8, "magnetic_order": "ferromagnetic", "kind_of_order_is_decided_in_this_method": false, "net_moment_μB_per_formula_unit": 0.62, "formation_energy_with_spin_orbit_eV_per_atom": -1.012, "band_gap_with_spin_orbit_eV": 0.0, "states_at_fermi_level_with_spin_orbit_per_eV_per_atom": 0.6, "dimensions_of_bonding": 3, "is_polar": true, "nearest_neighbours_Å": {"La–N": 2.39, "Ir–Ge": 2.71, "La–Ir": 2.92, "La–Ge": 3.07}, "neighbours": {"La1": "2 N at 2.42 Å (151° apart), 1 Ir at 3.02 Å, 3 Ge (1 at 3.25, 1 at 3.28 and 1 at 3.64 Å) and 8 La at 3.56 to 3.80 Å [1 more Ge at 4.16 Å]", "La2": "2 Ir at 2.92 Å, 3 Ge (2 at 3.07 and 1 at 3.08 Å) and 7 La at 3.57 to 3.88 Å", "La3": "2 Ir at 3.01 Å, 1 N at 3.05 Å, 3 Ge (2 at 3.48 and 1 at 3.53 Å) and 6 La at 3.56 to 3.95 Å", "La4": "1 N at 2.59 Å, 1 Ir at 3.21 Å, 4 Ge at 3.27 Å and 7 La at 3.63 to 3.89 Å", "La5": "2 N at 2.39 and 3.22 Å, 4 Ge (2 at 3.20 and 2 at 3.24 Å) and 8 La at 3.63 to 3.95 Å", "Ir": "1 Ge at 2.71 Å and 6 La at 2.92 to 3.21 Å", "Ge1": "9 La at 3.08 to 3.48 Å", "Ge2": "1 Ir at 2.71 Å and 7 La at 3.07 to 3.53 Å [1 more La at 3.64 Å]", "N": "6 La (4 at 2.39 to 2.59 and 2 at 3.05 to 3.22 Å) [NLa₆ octahedron, uneven bonds, angles 80 to 101°]"}, "lowest_mixture_of_other_formulas": [{"formula": "La4Ge3", "space_group": "I-43d", "share_of_atoms": 0.389, "formation_energy_eV_per_atom": -0.974, "structure_is_by_analogy": true}, {"formula": "LaN", "space_group": "I4mm", "share_of_atoms": 0.222, "formation_energy_eV_per_atom": -1.531, "structure_is_from": "our own calculations"}, {"formula": "La5IrGe2", "space_group": "Pnma", "share_of_atoms": 0.222, "formation_energy_eV_per_atom": -0.861, "structure_is_by_analogy": true}, {"formula": "LaIr", "space_group": "P6_3/mmc", "share_of_atoms": 0.167, "formation_energy_eV_per_atom": -0.8, "structure_is_from": "Alexandria"}], "energy_above_that_mixture_meV_per_atom": 26}, "structure": {"cell": {"a": 4.69, "b": 17.943, "c": 11.038}, "sites": [["La", "4a", 0, 0.0268, 0], ["La", "4a", 0, 0.2636, 0.2768], ["La", "4a", 0, 0.3322, 0.5803], ["La", "4a", 0, 0.361, 0.97], ["La", "4a", 0, 0.4721, 0.2446], ["Ir", "4a", 0, 0.186, 0.9118], ["Ge", "4a", 0, 0.0917, 0.2779], ["Ge", "4a", 0, 0.1447, 0.6758], ["N", "4a", 0, 0.5001, 0.033]], "relaxed_in": "r²SCAN", "before_relaxation": {"source": "a calculated one from the Alexandria database", "space_group": "Cmc2_1", "cell": {"a": 4.707, "b": 17.991, "c": 10.982}, "sites": [["La", "4a", 0, 0.0252, 0], ["La", "4a", 0, 0.2638, 0.2765], ["La", "4a", 0, 0.3345, 0.5801], ["La", "4a", 0, 0.3611, 0.9689], ["La", "4a", 0, 0.4717, 0.2453], ["Ir", "4a", 0, 0.1856, 0.9123], ["Ge", "4a", 0, 0.0918, 0.2753], ["Ge", "4a", 0, 0.1444, 0.6737], ["N", "4a", 0, 0.4987, 0.0299]]}}, "notes_on_the_results": {"notes": ["The LaN in the mixture lies 12 meV per atom below a measured form, which is in space group Fm-3m (COD 1537959).", "The magnetic order is undecided, since the lowest states are too close to rank with confidence. DFT often gives a metal weak moments that the real one lacks, so this one's may not be real."]}, "run_times": {"relaxation_and_ground_state": ["The learned potential PET-MAD, first guess at the structure, which DFT may not use (18 atoms): 14 s on 4 vCPUs (AMD EPYC).", "r²SCAN single point, 2 runs (18 atoms): 39 s (80 k-points, light settings) and 46 s (24 k-points, spin-polarised) on 4 vCPUs (AMD EPYC).", "r²SCAN single point, 10 runs: from 24 s (18 atoms, 80 k-points, spin-polarised, light settings) to 1.8 min (18 atoms, 270 k-points, spin-polarised) on 16 vCPUs (AMD EPYC), summing to 8.7 min.", "r²SCAN relaxation, 3 runs (18 atoms): from 72 s (120 k-points, 7 steps) to 2.4 min (120 k-points, spin-polarised, 8 steps) on 16 vCPUs (AMD EPYC), summing to 5.6 min.", "r²SCAN single point with band energies (18 atoms, 270 k-points, bands at 118 k-points, spin-polarised): 3.5 min on 16 vCPUs (AMD EPYC).", "r²SCAN single point with density of states (18 atoms, 48 k-points, 384-point k-mesh for the density of states, spin-polarised): 59 s on 16 vCPUs (AMD EPYC).", "r²SCAN+SOC single point with density of states (18 atoms, 48 k-points, 384-point k-mesh for the density of states): 3.0 min on 16 vCPUs (AMD EPYC).", "Together these used 5.9 vCPU-hours."]}}